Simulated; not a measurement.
{"formula": "BaSr12Ca3", "space_group": "P4/mmm", "property": "orbital make-up of the electronic states", "method": {"name": "r²SCAN, with Löwdin's projections of the states", "program": "our DFT code", "known_error": "In our tests on 61 crystals, our DFT code and VASP agreed within 0.05 eV on a centre and 1 point on a share nine times in ten, but another choice of orbitals often changes a share by 10 to 60% of itself, and typically moves a centre by 0.1 eV, or by 0.3 for an early metal's d and 0.7 for a metal's p."}, "notes": ["Our DFT code projects the states on free atoms' orbitals, made orthogonal by Löwdin's method, and our own script averages over energy, so counts and shares are approximate.", "A shell's centre is the mean energy of the middle 80% of its filled states, over all its element's atoms, and its marks are the means around their 10% and 90% points. Its count includes its share of the bonds, so a formally empty shell has one too.", "Energies are from the Fermi level, and states are counted down to −17 eV. A shell may have gaps between its marks, so its centre is a mean and needn't be a level. Weight in a distant band can pull a mark far out, and the centre too.", "Densities of states are of both spins, and are converged to about 5%, except beside narrow peaks and in dips. Those at the Fermi level are averaged over about 0.1 eV, so beside a steep edge they take in its tail.", "The rest of the states lies in shells that aren't named, such as most elements' outer s, or in no orbital, as between the atoms. Most metals' empty p shells aren't projected on, so their neighbours' counts and shares take in part of that weight.", "The empty d shells of Ba, Sr and Ca are projected on for the shares, and not for the counts.", "The d shells of Ba, Sr and Ca are wide enough to take in part of the neighbours' states, so their weight at the Fermi level can be too high.", "These states are calculated without spin–orbit coupling, which would split Ba 5p."], "caution": "The crystal's structure or ground state is in some doubt; see the notes after the results.", "values": {"filled_shells": {"Ba 5p": {"electrons_per_atom": 6.0, "centre_eV": -14.73, "lower_mark_eV": -14.8, "upper_mark_eV": -14.7}}, "states_at_the_fermi_level_per_eV_per_atom": 0.84, "mean_states_per_eV_per_atom_in_ranges_from_the_fermi_level": {"−1.5 to 0 eV": 0.84, "−0.3 to 0 eV": 0.77, "0 to 0.3 eV": 1.38, "0 to 1.5 eV": 1.83}, "shares_at_the_fermi_level_percent": {"Sr 4d": 59, "Ba 5d": 9, "Ca 3d": 8, "the rest": 24}, "states_at_the_fermi_level_per_eV_per_atom_of_its_element": {"Ba 5d": 1.17, "Sr 4d": 0.66, "Ca 3d": 0.38}}, "structure": {"cell": {"a": 6.016, "c": 24.264}, "sites": [["Ba", "1a", 0, 0, 0], ["Sr", "1c", 0.5, 0.5, 0], ["Sr", "1d", 0.5, 0.5, 0.5], ["Sr", "2h", 0.5, 0.5, 0.2574], ["Sr", "4i", 0, 0.5, 0.1339], ["Sr", "4i", 0, 0.5, 0.3787], ["Ca", "1b", 0, 0, 0.5], ["Ca", "2g", 0, 0, 0.2563]], "relaxed_in": "r²SCAN", "starting_structure": "a calculated one from the Alexandria database"}, "ground_state": {"method": "r²SCAN", "program": "our DFT code", "energy_above_hull_meV_per_atom": 24, "magnetic_order": "ferromagnetic", "kind_of_order_is_decided_in_this_method": false}, "notes_on_the_results": {"notes": ["Within 1.5 eV of the Fermi level the density of states, per eV and atom and averaged over about 0.1 eV, is highest (2.13) at +0.50 eV. Within 1.5 eV of the Fermi level it is lowest (0.62) at the lower end of that range.", "The remaining notes are on the crystal's structure and ground state.", "The magnetic order is undecided, since a rougher run with opposed spins, which are slight within the atomic spheres, ended near or below parallel spins and wasn't followed up. DFT often gives a metal weak moments that the real one lacks, so this one's may not be real."]}, "run_times": {"this_property": ["Our DFT code, r²SCAN single point with density of states, 4 runs (16 atoms, 108 k-points, 363-point k-mesh for the density of states, spin-polarised): 3.9 to 4.9 min each on 16 vCPUs (AMD EPYC), summing to 18 min.", "Of these, the runs added for the analysis of the shells (methods run: r²SCAN) used 2.2 vCPU-hours.", "Of these, the runs added for the analysis of the Fermi level (methods run: r²SCAN) used 2.5 vCPU-hours.", "A calculation may also rest on runs that weren't added for it."]}}